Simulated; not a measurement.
{"material": "amorphous Si₁₁Se₈₉", "family": "infrared chalcogenide glasses", "design": {"base": "Se", "second": "Si", "second_percent": 11, "third": null, "third_percent": 0, "fourth": null, "fourth_percent": 0}, "nominal_atomic_percent": {"Se": 89.0, "Si": 11.0}, "method": "A learned potential (a NEP) cooled 6 melts of about 100 atoms (starting temperature 1200 K) at 0.7 K/ps, under 0.3 GPa, and another, PET-MAD, annealed them. r²SCAN+rVV10 then relaxed each glass's atoms and volume at 0 K. The melts were cooled under a load, which was chosen to bring six trial glasses near their measured densities. So fast a quench leaves more disorder than a real glass has, and the composition may really crystallise or unmix. VASP then calculated the cells in r²SCAN+rVV10 at one k-point, without spin. A cell counts as relaxed if no force is over 0.15 eV/Å. A learned potential proposes how the ions follow a strain or a field, and directions in which it slides are pinned. That can leave one cell's modulus a fifth too high. The moduli are Voigt's averages, an upper bound. Neighbours are counted within 0.4 Å of the sum of their covalent radii but not across four-membered rings, and their means are over the atoms. The mean bond length averages each kind of bond's median. The formation energy is from the elements' crystals and molecules, whose runs had their own cutoff and k-meshes, with no correction. The electrons' responses are plain r²SCAN's. The spectrum is of independent electrons on a finer mesh, with the empty bands raised by HSE06's shift. Tauc's line is fitted where α is 100,000 to 400,000 per cm. The index is at 1550 nm, from that spectrum alone. The index leaves out the defects' absorption, below the Tauc gap or under 0.25 eV in r²SCAN. A nearly gapless cell's index can be a fifth from the others'.", "check_against_measurements": {"summary": "Against measurements on chalcogenide films and glasses, this method's mean error, and its root-mean-square error in a change, were: density 3% low and 4% (32 cases, and 1 with no value); Young's modulus 14% low and 20% (32 cases); index 7% high and 11% (18 cases); dielectric constant κ 4% high and 24% (8 cases, and 2 with no value); Tauc gap 22% low and 29% (27 cases). Over amorphous materials of all sorts, they were 1% high and 2% for 50 bond lengths, and 1% high and 13% for 53 coordination numbers. Between like materials the Tauc gap did no better than predicting no change. There were too few cases to judge dielectric constant κ. No formation energy or thermal conductivity was compared.", "properties": {"density": {"bar": "met", "least_change_taken_as_resolved": "10%"}, "Young's modulus": {"bar": "missed, with an error in a change of 20%, against a bar of 13% and 44% for predicting no change", "least_change_taken_as_resolved": "22%"}, "refractive index": {"bar": "missed, with an error in a change of 11%, against a bar of 3.5% and 22% for predicting no change", "least_change_taken_as_resolved": "13%"}, "mean bond length": {"bar": "missed, with an error in a change of 2.7% among films, against a bar of 2% and 22% for predicting no change", "least_change_taken_as_resolved": "4%"}, "mean coordination number": {"bar": "missed, with an error in a change of 13% (15% among films), against a bar of 10% and 69% for predicting no change", "least_change_taken_as_resolved": "17%"}}, "failed": {"Tauc gap, between like materials": "an error in a change of 29%, against a bar of 9% and 24% for predicting no change"}}, "remarks": ["Tauc's line is fitted to the cells' mean r²SCAN spectrum of independent electrons, raised by that much, where α is 100,000 to 400,000 cm⁻¹."], "density_g_per_cm3": {"mean": 3.95, "standard_error": 0.011, "cells": 6}, "youngs_modulus_gpa": {"mean": 11.928, "standard_error": 0.483, "cells": 6}, "refractive_index": {"mean": 2.46, "standard_error": 0.02, "cells": 4}, "static_dielectric_constant": {"mean": 7.303, "standard_error": 0.198, "cells": 4}, "tauc_gap_ev": {"mean": 1.592, "standard_error": 0.069, "cells": 4}, "mean_coordination": {"mean": 2.217, "standard_error": 0.003, "cells": 6}, "mean_bond_length_angstrom": {"mean": 2.335, "standard_error": 0.002, "cells": 6}, "formation_energy_ev_per_atom": {"mean": -0.072, "standard_error": 0.002, "cells": 6}, "reuss_lower_bound_on_youngs_modulus_gpa": 10.365, "neighbours": {"Se": {"Se": {"number": 1.502, "median_distance_angstrom": 2.363}, "Si": {"number": 0.494, "median_distance_angstrom": 2.293}}, "Si": {"Se": {"number": 4.0, "median_distance_angstrom": 2.293}}}, "spectrum": {"note": "Near and below the gap it includes the defect states that so fast a quench leaves.", "photon_energy_ev": [0.6, 1.1, 1.6, 2.1, 2.6, 3.1, 3.6, 4.1, 4.6], "epsilon_2": [0.0, 0.0, 0.07, 0.889, 3.178, 4.882, 6.075, 6.431, 5.997]}, "notes_on_the_results": {"remarks": ["HSE06's highest filled and lowest empty levels at Γ, which may be a defect's, lie 1.39, 2.12, 1.97, 1.89 eV apart in the cells. It puts the six levels on each side of the gap 0.64 eV further apart, on average, than r²SCAN does.", "The cells' own indices are 2.504, 2.408, 2.451, 2.475, and those cells' mean density is 3.938 g/cm³."]}, "run_times": ["melt and quench on a learned NEP in LAMMPS, and an anneal on PET-MAD-S 1.6, 6 runs (100 atoms): 1,051 to 1,224 s each on 4 vCPUs (AMD EPYC).", "r²SCAN+rVV10 relaxation in VASP, 6 runs (100 atoms): 1,318 to 1,938 s each on 16 vCPUs (AMD EPYC).", "r²SCAN response to a field in VASP, 4 runs (100 atoms): 1,537 to 2,838 s each on 16 vCPUs (AMD EPYC).", "r²SCAN+rVV10 force constants in VASP, 4 runs (100 atoms): 404 to 847 s each on 16 vCPUs (AMD EPYC, Intel Xeon).", "r²SCAN+rVV10 elastic constants in VASP, 6 runs (100 atoms): 848 to 1,356 s each on 16 vCPUs (AMD EPYC, Intel Xeon).", "HSE06 levels in VASP, 4 runs (100 atoms): 176 to 279 s each on 16 vCPUs (AMD EPYC).", "r²SCAN optical spectrum in VASP, 4 runs (100 atoms): 420 to 645 s each on 16 vCPUs (AMD EPYC, Intel Xeon)."]}